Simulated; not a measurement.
{"formula": "SrCa2Al9", "space_group": "R-3m", "property": "electric field gradients and quadrupole couplings", "method": {"name": "r²SCAN", "program": "dft", "known_error": "In our tests on 74 crystals, 83 quadrupole couplings of various elements lay typically 10% from the measured ones, and within 25% four times in five, though small ones can be far off."}, "notes": ["The gradients are for atoms at rest. Vzz is the tensor's principal value of largest size. A coupling is the size of eQVzz/h, for the isotope's tabulated quadrupole moment Q (Stone, IAEA, INDC(NDS)-0833, 2021). A site's number counts its element's sites in the structure's order."], "caution": "Some of these results are doubtful; see the notes after them.", "structure": {"cell": {"a": 5.699, "c": 26.63}, "sites": [["Sr", "3a", 0, 0, 0], ["Ca", "6c", 0, 0, 0.1424], ["Al", "3b", 0, 0, 0.5], ["Al", "6c", 0, 0, 0.3355], ["Al", "18h", 0.1634, 0.8366, 0.2506]], "relaxed_in": "r²SCAN", "starting_structure": "a calculated one from the Alexandria database"}, "values": {"sites": {"Sr": {"Vzz_1e21_V_per_m2": 1.64, "asymmetry": 0.0, "isotope": "87Sr", "quadrupole_coupling_size_MHz": 12.1, "highest_NQR_line_MHz": 2.01}, "Ca": {"Vzz_1e21_V_per_m2": 0.28, "asymmetry": 0.0, "isotope": "43Ca", "quadrupole_coupling_size_MHz": 0.28, "highest_NQR_line_MHz": 0.06}, "Al1": {"Vzz_1e21_V_per_m2": 0.74, "asymmetry": 0.0, "Vzz_axis": "along c", "isotope": "27Al", "quadrupole_coupling_size_MHz": 2.62, "highest_NQR_line_MHz": 0.785}, "Al2": {"Vzz_1e21_V_per_m2": -1.44, "asymmetry": 0.0, "Vzz_axis": "along c", "isotope": "27Al", "quadrupole_coupling_size_MHz": 5.11, "highest_NQR_line_MHz": 1.53}, "Al3": {"Vzz_1e21_V_per_m2": 0.53, "asymmetry": 0.63, "Vzz_axis": "at 73° to its shortest bond (to Al)", "isotope": "27Al", "quadrupole_coupling_size_MHz": 1.88, "highest_NQR_line_MHz": 0.53}}}, "ground_state": {"method": "r²SCAN", "program": "dft", "energy_above_hull_meV_per_atom": 22, "magnetic_order": "none"}, "notes_on_the_results": {"notes": ["By Löwdin's projections, Al1's p orbital along the axis of Vzz holds 0.68 electrons, and the two across it 0.84 each on average; Al2's p orbital along the axis of Vzz holds 0.70 electrons, and the two across it 0.68 each on average; Al3's p orbital along the axis of Vzz holds 0.66 electrons, and the two across it 0.78 each on average. These counts move charge from anions to cations, so they compare only between sites with like neighbours, and to about 0.03 electron. In our tests an imbalance of under 0.2 electron followed the gradient poorly.", "At Sr and Ca, a coarser mesh of k-points may change the gradient by up to a quarter, or by 0.04 × 10²¹ V/m² where it is small."]}, "run_times": {"this_property": ["r²SCAN single point with electric field gradients (12 atoms, 864 k-points): 7 s on 16 vCPUs (AMD EPYC).", "r²SCAN single point with electric field gradients (12 atoms, 392 k-points): 11 s on 4 vCPUs (AMD EPYC).", "r²SCAN single point (12 atoms, 392 k-points): 14 s on 4 vCPUs (AMD EPYC).", "Together these used 3.5 vCPU-minutes."]}}